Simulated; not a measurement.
{"formula": "C16H17BrO4", "space_group": "P2_1", "property": "relaxed structure and formation energy", "method": {"name": "r²SCAN+rVV10", "program": "dft", "known_error": "On molecular and organic crystals with hydrogen in our tests, none with a Hubbard U, it put 14 formation energies 0.1 eV per atom below their measured enthalpies, and made volumes 5% too small, on average. Its competing phases and elements may have used any of our builds. Put on one zero, their energies agreed within 0.13 meV per atom in nine of ten, but about one magnetic run in fifty ended in another state."}, "notes": ["The hull is built from a list of measured and predicted phases of these elements, in the same method. Most of those were relaxed by a learned potential and then loosely by DFT, which in a few left the potential's cell as it was.", "The formation energy leaves out zero-point energy, which matters with so much hydrogen.", "The cohesive energy is relative to free atoms, and not to free molecules.", "An organic compound can lie far above the hull and still keep, since its bonds change only over high barriers.", "The groups are judged by their atoms' distances, and leave out bonds to metals.", "A label such as C1 counts that element's sites, in the structure's order.", "The formation energy is relative to graphite, H₂ molecules, O₂ molecules and solid Br₂.", "Our list of phases has no other structure of this formula, so none was compared.", "In a crystal of molecules, the gap in r²SCAN+rVV10 was typically 35 to 45% narrower than by G₀W₀ in our tests."], "values": {"formation_energy_eV_per_atom": -0.228, "energy_above_hull_meV_per_atom": 208, "cohesive_energy_eV_per_atom": 4.86, "band_gap_eV": 3.51, "gap_is_direct": true, "least_direct_gap_eV": 3.51, "density_g_per_cm3": 1.54, "volume_Å3_per_atom": 10.01, "magnetic_order": "none", "covalent_groups_of_non_metals_per_formula_unit": {"C16H17BrO4": 1}, "dimensions_of_bonding": 0, "is_polar": true, "nearest_neighbours_Å": {"C–H": 1.08, "C–O": 1.21, "C–C": 1.36, "C–Br": 1.91}, "neighbours": {"C1": "2 O at 1.21 and 1.33 Å (126° apart) and 1 C at 1.51 Å", "C2, C3, C9 and C10": "1 H at 1.08 Å and 2 C at 1.39 Å (C–C–C 119 to 121°)", "C4": "1 H at 1.09 Å, 1 O at 1.44 Å and 2 C at 1.51 and 1.55 Å", "C5": "1 H at 1.09 Å and 3 C (2 at 1.51 and 1 at 1.55 Å)", "C6": "2 C at 1.39 Å (121° apart) and 1 Br at 1.91 Å", "C7 and C11": "3 C at 1.36 to 1.51 Å", "C8": "2 H at 1.09 Å (108° apart), 1 O at 1.45 Å and 1 C at 1.51 Å (O–C–C 107°)", "C12, C14 and C16": "3 H at 1.09 to 1.10 Å and 1 C at 1.48 to 1.51 Å", "C13 and C15": "1 O at 1.23 to 1.35 Å and 2 C at 1.36 to 1.51 Å", "H1, H2, H3, H4, H5, H6, H7, H8, H9, H10, H11, H12, H13, H14, H15, H16 and H17": "1 C at 1.08 to 1.10 Å", "O1 and O4": "1 C at 1.21 to 1.23 Å", "O2 and O3": "2 C at 1.33 to 1.45 Å (109 to 116° apart)", "Br": "1 C at 1.91 Å"}, "lowest_mixture_of_other_formulas": [{"formula": "(H3O)Br·3H2O", "space_group": "P2_1", "share_of_atoms": 0.368, "formation_energy_eV_per_atom": -0.999, "structure_is_from": "the Materials Project"}, {"formula": "C", "share_of_atoms": 0.368}, {"formula": "CH4", "space_group": "I-43m", "share_of_atoms": 0.263, "formation_energy_eV_per_atom": -0.258, "structure_is_from": "the Materials Project"}], "energy_above_that_mixture_meV_per_atom": 208}, "structure": {"cell": {"a": 11.144, "b": 6.892, "c": 11.193, "beta": 117.78}, "sites": [["C", "2a", 0.0316, 0, 0.4236], ["C", "2a", 0.03, 0.6981, 0.9375], ["C", "2a", 0.0312, 0.6767, 0.0614], ["C", "2a", 0.0994, 0.4889, 0.7075], ["C", "2a", 0.1408, 0.6832, 0.787], ["C", "2a", 0.1501, 0.6183, 0.1722], ["C", "2a", 0.1463, 0.6633, 0.9241], ["C", "2a", 0.2668, 0.052, 0.5078], ["C", "2a", 0.264, 0.6036, 0.0367], ["C", "2a", 0.2669, 0.5802, 0.1614], ["C", "2a", 0.2746, 0.7228, 0.7879], ["C", "2a", 0.2929, 0.0536, 0.8903], ["C", "2a", 0.306, 0.571, 0.7302], ["C", "2a", 0.3627, 0.0828, 0.4493], ["C", "2a", 0.35, 0.9029, 0.8331], ["C", "2a", 0.4266, 0.528, 0.7127], ["H", "2a", 0.0602, 0.2028, 0.9299], ["H", "2a", 0.0629, 0.2407, 0.1501], ["H", "2a", 0.0664, 0.7946, 0.73], ["H", "2a", 0.086, 0.3741, 0.7676], ["H", "2a", 0.1896, 0.0886, 0.8137], ["H", "2a", 0.2861, 0.9975, 0.9782], ["H", "2a", 0.2733, 0.1657, 0.5783], ["H", "2a", 0.2828, 0.9124, 0.5587], ["H", "2a", 0.3433, 0.2212, 0.396], ["H", "2a", 0.3562, 0.5745, 0.03], ["H", "2a", 0.3593, 0.5316, 0.2471], ["H", "2a", 0.3557, 0.1836, 0.9177], ["H", "2a", 0.3525, 0.9664, 0.379], ["H", "2a", 0.3978, 0.5173, 0.6051], ["H", "2a", 0.467, 0.0835, 0.5306], ["H", "2a", 0.5023, 0.641, 0.7588], ["H", "2a", 0.4678, 0.3866, 0.758], ["O", "2a", 0.0451, 0.9605, 0.5342], ["O", "2a", 0.1303, 0.054, 0.3956], ["O", "2a", 0.2096, 0.4319, 0.6822], ["O", "2a", 0.4529, 0.9376, 0.822], ["Br", "2a", 0.1481, 0.5752, 0.3395]], "relaxed_in": "r²SCAN+rVV10", "before_relaxation": {"source": "a measured one from the Crystallography Open Database", "space_group": "P2_1", "cell": {"a": 11.31, "b": 7.349, "c": 11.365, "beta": 118.16}, "sites": [["C", "2a", 0.0192, 0, 0.4197], ["C", "2a", 0.0358, 0.7039, 0.938], ["C", "2a", 0.0406, 0.687, 0.0599], ["C", "2a", 0.1039, 0.489, 0.7085], ["C", "2a", 0.1416, 0.6719, 0.7872], ["C", "2a", 0.1481, 0.6148, 0.1646], ["C", "2a", 0.1485, 0.6536, 0.9224], ["C", "2a", 0.255, 0.0539, 0.5089], ["C", "2a", 0.2565, 0.5829, 0.0308], ["C", "2a", 0.2597, 0.5569, 0.1513], ["C", "2a", 0.277, 0.7132, 0.7915], ["C", "2a", 0.2904, 0.0324, 0.8856], ["C", "2a", 0.3068, 0.5699, 0.7345], ["C", "2a", 0.3491, 0.0799, 0.4518], ["C", "2a", 0.3518, 0.8769, 0.8436], ["C", "2a", 0.4286, 0.5369, 0.7155], ["H", "2a", 0.0318, 0.2263, 0.9293], ["H", "2a", 0.0411, 0.2482, 0.1345], ["H", "2a", 0.0762, 0.7659, 0.7353], ["H", "2a", 0.093, 0.3947, 0.7635], ["H", "2a", 0.2273, 0.0971, 0.8079], ["H", "2a", 0.2452, 0.984, 0.9322], ["H", "2a", 0.2625, 0.1545, 0.5673], ["H", "2a", 0.2753, 0.9418, 0.5598], ["H", "2a", 0.3047, 0.147, 0.3698], ["H", "2a", 0.3316, 0.5505, 0.0222], ["H", "2a", 0.3331, 0.5026, 0.2221], ["H", "2a", 0.36, 0.1139, 0.9433], ["H", "2a", 0.3762, 0.9633, 0.4348], ["H", "2a", 0.4007, 0.4934, 0.6266], ["H", "2a", 0.4266, 0.1461, 0.5141], ["H", "2a", 0.4772, 0.6491, 0.7289], ["H", "2a", 0.4855, 0.4484, 0.7789], ["O", "2a", 0.0341, 0.9736, 0.5284], ["O", "2a", 0.1209, 0.0467, 0.3959], ["O", "2a", 0.2145, 0.4407, 0.6848], ["O", "2a", 0.4583, 0.9029, 0.8457], ["Br", "2a", 0.1475, 0.5771, 0.3299]]}}, "measured": ["Measured at an unlisted temperature: a = 11.310 Å, b = 7.349 Å, c = 11.365 Å and β = 118.16° (Journal of Organic Chemistry, 2008; COD 4023653). The relaxed volume is 8.7% smaller. In the measured cell, the relaxed fractional coordinates put the farthest atom 0.65 Å from its measured place. One C atom's nearest C in the measured crystal lies at 1.47 Å, and in the relaxed one those two lie 1.51 Å apart. One C atom's nearest O in the measured crystal lies at 1.21 Å, and in the relaxed one those two lie 1.23 Å apart. Either the calculation or the measurement may be at fault, since published coordinates are often much less sure than the cell."], "notes_on_the_results": {"notes": ["DFT reaches this structure both by itself and after a learned potential has taken the relaxation's first steps. No distortion of lower symmetry was looked for, except any that an order of spins or orbitals brings, so the crystal may be unstable against one.", "Its volume ends 9% smaller and its cell's b ends 6% shorter than in the measured structure from which it began. The calculation leaves out thermal and zero-point expansion.", "The strongest bonds, judged by their lengths, form separate C₁₆H₁₇O₄Br groups, and the shortest contact between those is H–O at 2.21 Å. Between atoms other than H it is C–O at 3.02 Å.", "No moments survive from a start with parallel spins.", "The band gap is direct, at a point near k = (0.27, 0, 0.33). The valence bands are as high at the zone-boundary point k = (0.5, 0, 0), to within 0.01 eV. Here k is in the reciprocal axes of the conventional cell."]}, "run_times": {"relaxation_and_ground_state": ["The learned potential PET-MAD, first guess at the structure, which DFT may not use (76 atoms): 70 s on 4 vCPUs (AMD EPYC).", "r²SCAN+rVV10 single point, 2 runs (76 atoms, 12 k-points, spin-polarised): 24 to 31 s each on 16 vCPUs (Intel Xeon).", "r²SCAN+rVV10 relaxation, 5 runs (76 atoms): from 12 s (9 k-points, 2 steps) to 62 s (48 k-points, 2 steps) on 16 vCPUs (Intel Xeon), summing to 3.8 min.", "r²SCAN+rVV10 single point with band energies, 2 runs (76 atoms, 12 k-points): 39 s (bands at 34 k-points) and 1.8 min (bands at 60 k-points) on 16 vCPUs (Intel Xeon).", "Together these used 2.0 vCPU-hours."]}}